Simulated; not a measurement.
{"title": "The resistivity that dilute N adds to Ag", "method": "Plane-wave PAW DFT in our DFT code, at 570 eV with a Fermi–Dirac smearing of 0.1 eV. In a small cell of 64 sites, r²SCAN relaxed each defect from one or more shaken starts with no symmetry, and the lowest end was searched for lower electronic and magnetic states in each functional but LAK, which is run without spin, and only where r²SCAN finds no moment. A moment that gains under 0.01 eV is dropped. That form, and up to two within 0.2 eV of it, were then relaxed with their symmetry held in a large cell of 216 sites at the crystal's own lattice, which chose between them. The resistivity is that of a lone defect in the infinite metal, to all orders in the large cell's self-consistent potential (on 3×3×3 k-points), and is averaged over its equivalent sites and orientations. One at.% is one defect for each 100 of the crystal's atoms. PBEsol, RPBE and LAK take the same structure, scaled to their own volume of the crystal. It's the cold, dilute limit, with no phonons, clusters or Kondo effect, and with no spin–orbit coupling unless that is named.", "our tests": "In our r²SCAN tests on about ten symmetric defects in six good metals, a denser mesh or a smearing of 0.04 eV changed the resistivity by at most 2%, and a cell of half the size by at most 4% (or 5% for one very weak scatterer). On 28 impurities' places, about twice as many fresh starts of the same kinds found nothing lower by more than about 0.01 eV, but other kinds of start often did. The functionals' spread is no bound on the error. Every guest between the sites also had a separate search, which began with it in a host atom's place. That found a lower form for about one in twelve, all in compounds, and their records give that form or tell of it. About half of all the guests between the sites also had a wider search in VASP, which led to a form lower than ours for about 4% of them, so some of the rest probably have one too. Where H, B, C, N, O, F, P, S, Cl or Ar stands for a host atom, it was also searched from farther off that site. That found a lower form or pair at about one site in five, as their records say. Other guests had that search only in a few roomy hosts. About 600 of the searched sites also had a wider search in VASP, which led to a still lower form or pair at about 4% of them, so some of the rest probably have one too.", "lab check": "This method passed its lab check on elemental metals. The main method differed from the measured residual resistivities of 67 solutes and vacancies, in 12 elemental metals, by 30% on average, where our limit for passing is 35%. The 6 vacancies were off by a factor of 1.6 on average (5 too high), and the 12 solutes in cobalt by a factor of 1.6 on average (11 too low). The worst was a magnetic solute, too low by a factor of 4.9 in r²SCAN, but within a quarter in three other functionals. The main method differed from 6 less certain values, among them Ru's only two, by a factor of 2.3 on average. We found no measurement for Rh, Ir or a compound.", "host": {"formula": "Ag", "structure": "fcc", "space group": "Fm-3m (225)", "a, b and c in r²SCAN, Å": [4.105, 4.105, 4.105]}, "defects": [{"defect": "N between the sites", "the added resistivity in the dilute limit, in µΩ·cm per at.%, as a mean over directions": {"r²SCAN": 9.58, "PBEsol": 9.72, "RPBE": 9.67, "LAK": 9.25}, "the methods' range, as % of their mean": 5, "that resistivity from the small cell, in r²SCAN": {"relaxed": 9.52}, "the relaxed defect, in r²SCAN": {"nearest atoms' distances from it, Å (and those of their sites in the perfect crystal)": ["6 Ag at 2.20 (2.05)"], "largest move of a host atom, Å": 0.15, "swelling of the crystal at a fixed number of sites, Å³, from the stress": 12.1, "Bader charge, e": -1.04}, "search": {"starts": 4, "of which ended in this form": 3, "next lowest ends, in r²SCAN": [{"eV higher, in the small cell": 0.67, "nearest atoms": {"Ag": 4}, "shortest distance, Å": 2.06}]}}, {"defect": "N bound to a vacancy on the Ag site", "the added resistivity in the dilute limit, in µΩ·cm per at.%, as a mean over directions": {"r²SCAN": 10.2, "PBEsol": 10.3, "RPBE": 10.3, "LAK": 9.87}, "the methods' range, as % of their mean": 4, "that resistivity from the small cell, in r²SCAN": {"relaxed": 10.1, "with the host's atoms left on their sites": 10.2}, "the relaxed defect, in r²SCAN": {"nearest atoms' distances from it, Å (and those of their sites in the perfect crystal)": ["4 Ag at 2.17 (2.06)", "1 Ag at 2.29 (2.26)"], "largest move of a host atom, Å": 0.11, "distance from the site's middle, Å": 1.84, "swelling of the crystal at a fixed number of sites, Å³, from the stress": 2.5, "Bader charge, e": -0.98}, "search": {"starts": 4, "of which ended in this form": 4}}], "where it sits": {"about": "Each place's energy over the lowest one's, in eV, with any host atom that it replaces returned to the crystal. Vibrations are left out, and this doesn't say how much dissolves.", "between the sites": {"r²SCAN": 0.0, "PBEsol": 0.0, "RPBE": 0.0}, "bound to a vacancy on the Ag site": {"r²SCAN": 0.73, "PBEsol": 0.75, "RPBE": 0.55}}, "series": ["The resistivity of N between the sites in conductors for wiring", "The resistivity of foreign atoms between the sites of Ag", "The resistivity of N in place of an atom in conductors for wiring", "The resistivity of foreign atoms on the Ag site of Ag"], "structures, in r²SCAN": {"crystal": {"primitive vectors, Å": [[0.0, 2.0523, 2.0523], [2.0523, 0.0, 2.0523], [2.0523, 2.0523, 0.0]], "atoms, Å": ["Ag 0 0 0"], "supercell, in primitive vectors": [[6, 0, 0], [0, 6, 0], [0, 0, 6]]}, "N between the sites": {"place in the crystal, Å": [2.052, 2.052, 2.052], "nearest atoms, from there": ["N 0 0 0", "Ag 0 0 -2.202", "Ag 0 -2.202 0", "Ag 2.202 0 0", "Ag -2.202 0 0", "Ag 0 2.202 0", "Ag 0 0 2.202", "Ag -2.067 -2.067 -2.067", "Ag 2.067 2.067 -2.067", "Ag 2.067 -2.067 2.067", "Ag 2.067 2.067 2.067", "Ag -2.067 -2.067 2.067", "Ag -2.067 2.067 -2.067", "Ag -2.067 2.067 2.067", "Ag 2.067 -2.067 -2.067"]}, "N bound to a vacancy on the Ag site": {"place in the crystal, Å": [0.0, 0.0, 0.0], "nearest atoms, from there": ["N 0 1.84 0", "Ag -2.029 -2.019 0", "Ag 0 -2.019 2.029", "Ag 0 -2.019 -2.029", "Ag 2.029 -2.019 0", "Ag 2.05 -0.009 2.05", "Ag -2.05 -0.009 -2.05", "Ag -2.05 -0.009 2.05", "Ag 2.05 -0.009 -2.05", "Ag 2.162 2.02 0", "Ag 0 2.02 -2.162", "Ag 0 2.02 2.162", "Ag -2.162 2.02 0", "Ag 0 -4.084 0", "Ag 0 4.126 0", "Ag 0 -0.017 4.127", "Ag -4.127 -0.017 0", "Ag 4.127 -0.017 0", "Ag 0 -0.017 -4.127", "Ag -2.044 -4.088 2.044", "Ag 2.044 -4.088 -2.044", "Ag -2.044 -4.088 -2.044", "Ag 2.044 -4.088 2.044"]}}, "run_times": ["r²SCAN relaxation of the perfect crystal in our DFT code (1 atoms): 7 s on 8 vCPUs (AMD EPYC).", "r²SCAN relaxations from several starts, without symmetry, in our DFT code, 2 runs (64 to 65 atoms): 1,076 to 1,356 s each on 16 vCPUs (AMD EPYC, Intel Xeon 6975P-C).", "r²SCAN search for lower electronic states in our DFT code, 2 runs (64 to 65 atoms): 875 to 1,212 s each on 16 vCPUs (Intel Xeon).", "PBEsol stresses of the perfect crystal, for its volume, in our DFT code (1 atoms): 8 s on 8 vCPUs (AMD EPYC).", "PBEsol search for lower electronic states in our DFT code, 2 runs (64 to 65 atoms): 284 to 504 s each on 16 vCPUs (Intel Xeon).", "RPBE stresses of the perfect crystal, for its volume, in our DFT code (1 atoms): 8 s on 8 vCPUs (AMD EPYC).", "RPBE search for lower electronic states in our DFT code, 2 runs (64 to 65 atoms): 316 to 894 s each on 16 vCPUs (AMD EPYC, Intel Xeon Platinum 8488C).", "r²SCAN relaxation in our DFT code, 2 runs (216 to 217 atoms): 118 to 474 s each on 16 vCPUs (AMD EPYC, Intel Xeon).", "r²SCAN residual resistivity in our DFT code, 4 runs (64 to 217 atoms): 144 to 545 s each on 16 vCPUs (Intel Xeon, Intel Xeon 6975P-C).", "PBEsol residual resistivity in our DFT code (217 atoms): 444 s on 16 vCPUs (Intel Xeon 6975P-C).", "RPBE residual resistivity in our DFT code (217 atoms): 1,166 s on 16 vCPUs (Intel Xeon).", "LAK stresses of the perfect crystal, for its volume, in our DFT code (1 atoms): 7 s on 8 vCPUs (AMD EPYC).", "LAK residual resistivity in our DFT code (217 atoms): 902 s on 16 vCPUs (AMD EPYC 9755).", "r²SCAN single point on the perfect supercell in our DFT code, 2 runs (64 to 216 atoms): 25 to 30 s each on 16 vCPUs (AMD EPYC, Intel Xeon).", "PBEsol single point on the perfect supercell in our DFT code (216 atoms): 34 s on 16 vCPUs (AMD EPYC).", "RPBE single point on the perfect supercell in our DFT code (216 atoms): 40 s on 16 vCPUs (AMD EPYC).", "r²SCAN stresses of the perfect crystal, for its volume, in our DFT code (1 atoms): 6 s on 8 vCPUs (AMD EPYC).", "r²SCAN residual resistivity in our DFT code, in which at least one calculation stopped for want of memory: 336 s on 16 vCPUs (AMD EPYC).", "r²SCAN residual resistivity in our DFT code (216 atoms): 32 s on one H100.", "PBEsol residual resistivity in our DFT code, in which at least one calculation stopped for want of memory: 524 s on 16 vCPUs (AMD EPYC 9755).", "PBEsol residual resistivity in our DFT code (216 atoms): 23 s on one H100.", "RPBE residual resistivity in our DFT code, in which at least one calculation stopped for want of memory: 359 s on 16 vCPUs (Intel Xeon).", "RPBE residual resistivity in our DFT code (216 atoms): 30 s on one H100.", "LAK residual resistivity in our DFT code, in which at least one calculation stopped for want of memory: 445 s on 16 vCPUs (Intel Xeon).", "LAK residual resistivity in our DFT code (216 atoms): 30 s on one H100."]}